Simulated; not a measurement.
{"formula": "Cs3NaRe6(CN)6S8", "space_group": "Pmna", "property": "refractive index and optical absorption", "method": {"name": "r²SCAN by independent particles, moved to HSE06's gap, without excitons, local fields, phonons or spin–orbit coupling", "program": "dft", "known_error": "In our tests on 54 crystals with direct gaps over 1.2 eV, it missed the refractive index measured below the gap by 3% on average, while Abbe numbers were about a quarter too high, and absorption near the edge was often only half the measured."}, "notes": ["If p, d or f levels of Re form a band edge, spin–orbit coupling mixes them, which can brighten a weak or forbidden transition, though not one that parity forbids, and can shrink the spread between polarisations.", "The onsets share the error of HSE06's gap. In our tests on 150 semiconductors to which it gave 1 to 4 eV, HSE06 missed the measured gap by 0.3 eV on average, and was up to about 1 eV too narrow in ionic ones.", "The remaining notes are on the crystal's structure and ground state.", "The gap in r²SCAN is typically 20 to 30% too narrow, by our tests.", "With spin–orbit coupling a gap in r²SCAN is usually too narrow, so it needn't be nearer the real one than the gap without."], "caution": "Some of these results are doubtful; see the notes after them.", "structure": {"cell": {"a": 11.295, "b": 8.891, "c": 13.512}, "sites": [["Cs", "2a", 0, 0, 0], ["Cs", "4g", 0.25, 0.4286, 0.25], ["Na", "2d", 0, 0.5, 0], ["Re", "4h", 0, 0.0759, 0.373], ["Re", "8i", 0.1153, 0.1362, 0.5348], ["C", "4h", 0, 0.1851, 0.2348], ["C", "8i", 0.2444, 0.2823, 0.9336], ["N", "4h", 0, 0.2611, 0.1643], ["N", "8i", 0.1607, 0.3569, 0.9228], ["S", "4h", 0, 0.1837, 0.6827], ["S", "4h", 0, 0.3224, 0.4478], ["S", "8i", 0.2127, 0.0686, 0.3818]], "relaxed_in": "r²SCAN", "starting_structure": "a calculated one from the Open Quantum Materials Database"}, "values": {"refractive_index_at_long_wavelengths": 2.27, "electronic_permittivity": 5.14, "refractive_index_at_589_nm": 2.4, "refractive_index_at_589_nm_by_polarisation": {"along a": 2.42, "along b": 2.4, "along c": 2.38}, "birefringence_at_long_wavelengths": 0.033, "birefringence_at_589_nm": 0.036, "abbe_number": 12, "onset_of_direct_absorption_at_1_per_μm_eV": 3.47, "onset_above_band_gap_eV": 0.52, "onset_of_direct_absorption_at_10_per_μm_eV": 3.72, "direct_absorption_at_589_nm_per_μm": 0, "efficiency_of_an_ideal_solar_cell_0.5_μm_thick_by_direct_absorption_percent": 1.9}, "ground_state": {"method": "r²SCAN", "program": "dft", "energy_above_hull_meV_per_atom": 22, "magnetic_order": "none"}, "notes_on_the_results": {"notes": ["Every transition is moved up by 0.60 eV, which makes the least direct gap 2.95 eV, as in HSE06. That is also its band gap.", "The transition across r²SCAN's least direct gap, at Γ, is forbidden or nearly so: its Kane energy 2|p|²/m is under 0.01 eV. The first transition at that point whose mean Kane energy is 1 eV or more lies 0.85 eV higher.", "Direct absorption that is under 1 per μm, but can still matter in a thick piece, begins at the least direct gap of 2.95 eV.", "Some polarisation reaches 1 per μm at 3.06 eV, but from 3.14 to 3.45 eV none does, and only at 3.51 eV do they all. By axis, it is first reached at 3.48 eV along a, 3.51 eV along b and 3.06 eV along c. In between, the strongest absorption falls back to 0.00 per μm, at 3.32 eV.", "Up to 10 eV, the mean ε₂, smoothed by 0.1 eV, has peaks of 7.7 at 3.9 eV, 16 at 5.4 eV, 7.6 at 6.8 eV and 3.5 at 8.8 eV.", "Sunlight (AM1.5G) offers 2.1 mA/cm² above the band gap of 2.95 eV, of which a film 500 nm thick on a mirror, with no reflection at its front, absorbs 0.8. With only the radiative loss of a perfect absorber with that gap, a film's efficiency would be 1.9%.", "Spin–orbit coupling, which is left out, narrows the least direct gap by 0.18 eV, and may move the onsets by as much.", "A weaker band lies below the main absorption, and the onset at 1 per μm may be either's.", "The remaining notes are on the crystal's structure and ground state.", "The ground state's band edges weren't searched for again with spin–orbit coupling, so its gap with that may be too wide."]}, "run_times": {"this_property": ["HSE06 single point with band energies (60 atoms, 4 k-points, bands at 9 k-points): 66 s on 32 vCPUs (AMD EPYC).", "r²SCAN single point with independent-particle optics (60 atoms, 18 k-points, 539 bands, k·p interpolation between the k-points): 2.3 min on 16 vCPUs (AMD EPYC).", "r²SCAN single point with independent-particle optics (60 atoms, 18 k-points, 1 k-point for the optics, 159 empty bands): 73 s on 16 vCPUs (AMD EPYC).", "Together these used 91 vCPU-minutes."]}}